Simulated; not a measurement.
{"formula": "Sr2Pt5Cu5", "space_group": "Pmmm", "property": "optical response and colour of a metal", "method": {"name": "r²SCAN", "program": "dft", "known_error": "In our tests on 21 metals, its reflectance near 633 nm missed the measured one by 4 percentage points in the median, but by 19 to 28 in copper, TiN and AuAl₂, and in an earlier test by 38 in VN."}, "notes": ["The spectrum is that of independent particles, without local fields or spin–orbit coupling. The free electrons' damping isn't calculated, but taken as 0.1 eV. The transitions between bands are smeared by 0.1 eV, and their lifetimes, which would smooth peaks and dips, are left out.", "A reflectance is a flat surface's at normal incidence, and the colour is that of its mirror reflection in daylight. They and ε are means over polarisations. The film is free-standing and has that mean ε, and the sunlight is AM1.5G. The sphere is far smaller than the wavelength, and a value for a range is a mean over photon energy.", "r²SCAN puts the filled d bands of Cu too high, so any transitions from them begin too low, in a true metal by some tenths of an eV.", "The lowest plasmon is taken as the first energy at which ε₁ rises through zero with an ε₂ under 2, or under 5 if that zero is sharp."], "structure": {"cell": {"a": 4.079, "b": 5.48, "c": 9.139}, "sites": [["Sr", "1a", 0, 0, 0], ["Sr", "1g", 0, 0.5, 0.5], ["Pt", "1d", 0.5, 0, 0.5], ["Pt", "4v", 0.5, 0.2523, 0.2432], ["Cu", "1f", 0.5, 0.5, 0], ["Cu", "2q", 0, 0, 0.331], ["Cu", "2r", 0, 0.5, 0.158]], "relaxed_in": "r²SCAN", "starting_structure": "a calculated one from the Alexandria database"}, "values": {"unscreened_plasma_energy_of_free_electrons_eV": 4.04, "least_unscreened_plasma_energy_over_polarisations_eV": 3.63, "polarisation_of_plasmon_and_onset": "along a", "lowest_plasmon_eV": null, "interband_onset_eV": null, "reflectance_percent": {"450 nm": 57, "550 nm": 61, "633 nm": 61, "650 nm": 61}, "permittivity_at_633_nm": {"ε1": -4.1, "ε2": 27}, "interband_ε2": {"0.5 eV": 17, "0.75 eV": 13, "1 eV": 20, "1.25 eV": 35, "1.5 eV": 35, "2 eV": 26, "3 eV": 12, "5 eV": 4.5}, "plasmonic_quality_−ε1/ε2_at_633_nm": 0.15, "colour_CIELAB": {"L*": 82, "a*": 0, "b*": 3, "C*": 3}, "sunlight_absorbed_by_an_opaque_piece_percent": 41, "daylight_through_a_10_nm_film_percent": 21, "width_of_hyperbolic_range_eV": 0.0, "absorption_of_a_small_sphere_in_water_um2_per_um3": {"400 to 700 nm": 16, "700 to 1350 nm": 3.7}, "mean_interband_ε2_from_800_to_2500_nm": 24}, "ground_state": {"method": "r²SCAN", "program": "dft", "energy_above_hull_meV_per_atom": 0, "magnetic_order": "none"}, "notes_on_the_results": {"notes": ["The free electrons' plasma energy is 4.04 eV (4.5 along a, 3.9 along b and 3.6 along c). The plasmon is given for light polarised along a, where the crystal conducts best. That polarisation's ε₁ first rises through zero at 0.75 eV, but with an ε₂ of 15 that is too damped to count as a plasmon. That polarisation has no plasmon up to 24 eV.", "Up to 8 eV, the mean ε₂ of the transitions between bands has a local peak of 36 at 1.4 eV. For light polarised along a, the ε₂ of the transitions between bands is already over 1 at 0.3 eV, the lowest energy that is looked at, so no onset is given.", "At 633 nm, by axis, ε is −8.0 + 32i along a, −5.1 + 23i along b and 0.81 + 26i along c. Depending on the polarisation, it reflects 65% along a, 60% along b and 57% along c, a contrast of 8 points.", "The absorption of a small sphere of it in water has no strong, clear peak between 0.5 and 5 eV, but rises to 89 μm² per μm³ by 5 eV. The sphere's plasmon needs ε₁ near −3.5 and a small ε₂.", "From 6.31 eV to 7.17 eV, ε₁ is negative for one polarisation and positive for another, and that is the widest of several such stretches. But to count as hyperbolic it has to be larger in size than ε₂ in both, and no such range is 0.05 eV wide. Within that stretch it comes nearest at 6.52 eV, where ε is −0.49 + 3.1i along a, 0.07 + 3.4i along b and 0.56 + 3.5i along c."]}, "run_times": {"this_property": ["r²SCAN single point with independent-particle optics (12 atoms, 288 k-points, 144-point k-mesh for the optics, 200 bands, k·p interpolation between the k-points): 4.3 min on 4 vCPUs (Intel Xeon)."]}}